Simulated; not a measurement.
{"formula": "Cs3LiPa2Se6", "space_group": "C2/m", "property": "magnetic ground state among collinear orders", "method": {"name": "r²SCAN+rVV10", "program": "dft", "known_error": "On compounds of Ce, Yb and the actinides in our tests, it told rightly whether a magnet has a net moment or is an antiferromagnet in 29 of 41, and gave moments to 30 of 43 that have no magnetic order. Its competing phases and elements may have used any of our builds. Put on one zero, their energies agreed within 0.13 meV per atom in nine of ten, but about one magnetic run in fifty ended in another state."}, "notes": ["The moments are spins alone, and a site's is that within a sphere whose radius is about 0.4 of its atom's shortest bond.", "The values with spin–orbit coupling rest on a further run, with no atom moved and the spins started along c. All the others leave it out.", "Few compounds of Pa have been made, so a missing competing phase is likelier than usual.", "A partly filled 5f shell has several states in r²SCAN, and a calculation can end in one that is up to 0.1 eV per atom above the lowest, with another gap and another ranking of the magnetic orders.", "The moments on protactinium are the spins alone, without the orbital moment, which opposes the spin and is usually as large or larger. The real moments on protactinium, and their order, may be quite different, or they may vanish.", "The fillings of the 5f orbitals in these states weren't compared, so some of the difference between them may not be a coupling of the spins.", "r²SCAN puts the filled 5f levels of protactinium too high and the empty ones too low, so the real gap may be much wider than r²SCAN's.", "With spin–orbit coupling a gap in r²SCAN+rVV10 is usually too narrow, so it needn't be nearer the real one than the gap without."], "caution": "Some of these results are doubtful; see the notes after them.", "structure": {"cell": {"a": 7.404, "b": 12.855, "c": 8.63, "beta": 106.39}, "sites": [["Cs", "2a", 0, 0, 0], ["Cs", "4g", 0, 0.3418, 0], ["Li", "2d", 0, 0.5, 0.5], ["Pa", "4h", 0, 0.1671, 0.5], ["Se", "4i", 0.2177, 0, 0.683], ["Se", "8j", 0.2363, 0.3262, 0.6894]], "relaxed_in": "r²SCAN+rVV10", "starting_structure": "a calculated one from the Alexandria database"}, "values": {"magnetic_order": "antiferromagnetic", "kind_of_order_is_decided_in_this_method": true, "net_moment_μB_per_formula_unit": 0.0, "site_moments_μB": {"Pa": [0.98, -0.98]}, "with_spin_orbit": {"sizes_of_spin_moments_μB": {"Pa": 0.89}}, "without_it_on_the_same_k_points": {"sizes_of_spin_moments_μB": {"Pa": 0.98}}, "list_of_orders": [{"order": "the ground state's order (spins opposed in all of the Pa–Pa pairs at 4.20 Å, all at 4.25 Å and none at 8.67 Å)", "energy_meV_per_magnetic_atom": -164}, {"order": "spins opposed in all of the Pa–Pa pairs at 4.20 Å, all at 4.25 Å and all at 8.67 Å", "energy_meV_per_magnetic_atom": -164}, {"order": "spins opposed in all of the Pa–Pa pairs at 4.20 Å, half at 4.25 Å and none at 8.67 Å", "energy_meV_per_magnetic_atom": -163}, {"order": "spins opposed in all of the Pa–Pa pairs at 4.20 Å, half at 4.25 Å and all at 8.67 Å", "energy_meV_per_magnetic_atom": -163}, {"order": "parallel spins", "energy_meV_per_magnetic_atom": 0}]}, "ground_state": {"method": "r²SCAN+rVV10", "program": "dft", "energy_above_hull_meV_per_atom": 18}, "notes_on_the_results": {"notes": ["By their coarse meshes of k-points, the list's energies can be several meV off.", "Spins are opposed in all of the Pa–Pa pairs at 4.27 Å and in all at 4.30 Å. The spins form alternating (010) layers, 2.1 to 4.3 Å apart.", "This is the lowest state found from 13 collinear starts. The list's distances and energies, per Pa, are from rougher runs with fewer k-points, on the structure relaxed from parallel spins. With the two compared states relaxed and with the full k-points, this state lies 178 meV per Pa below parallel spins. The list leaves out further states, from −163 up. In the list, the state at 0 is a metal."]}}